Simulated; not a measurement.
{"formula": "Fe4Co8Ga3Ge", "space_group": "R-3m", "property": "Bader charges", "method": {"name": "r²SCAN, with Bader's analysis of the density", "program": "our DFT code", "known_error": "In our tests on over 100 crystals, our DFT code's and VASP's mean charges of an element differed by 0.01 e in the median, and by about 0.3 e at most, in perchlorates, where our DFT code's match a calculation with all the electrons."}, "notes": ["Sites are numbered by element in the order of the structure's list, and are given only where an element's atoms differ by 0.05 e or more.", "A Bader charge is not an oxidation state: in a salt it's usually smaller, and in an alloy it also counts how the atoms share the space.", "Our own script averages the atoms' charges, and gives any maximum of the density on a bond between two like atoms of a non-metal or metalloid to those atoms.", "Electrons between the atoms, as in an electride, count as an atom's unless the density has a maximum there.", "The remaining notes are on the crystal's structure and ground state.", "r²SCAN can give a metal moments that are too large, or that the real one lacks, and can choose the wrong order."], "structure": {"cell": {"a": 4.014, "c": 39.336}, "sites": [["Fe", "6c", 0, 0, 0.1243], ["Fe", "6c", 0, 0, 0.3749], ["Co", "6c", 0, 0, 0.0626], ["Co", "6c", 0, 0, 0.187], ["Co", "6c", 0, 0, 0.3126], ["Co", "6c", 0, 0, 0.4382], ["Ga", "3a", 0, 0, 0], ["Ga", "6c", 0, 0, 0.2501], ["Ge", "3b", 0, 0, 0.5]], "relaxed_in": "r²SCAN", "starting_structure": "a calculated one, made by putting other elements into a structure from the Materials Project or the Crystallography Open Database and relaxing it with the learned potential PET-OMat"}, "values": {"mean_charges_e": {"Fe": 0.37, "Co": -0.26, "Ga": 0.22, "Ge": -0.08}, "charges_of_unlike_sites_e": {"Co1": -0.29, "Co2": -0.2, "Co3": -0.29, "Co4": -0.26}, "mean_basin_volumes_Å3": {"Fe": 10.5, "Co": 11.6, "Ga": 11.6, "Ge": 13.1}}, "ground_state": {"method": "r²SCAN", "program": "our DFT code", "energy_above_hull_meV_per_atom": 0, "magnetic_order": "ferromagnetic"}, "run_times": {"this_property": ["Our DFT code, r²SCAN single point with Bader charges (16 atoms, 1,352 k-points, spin-polarised): 2.2 min on 16 vCPUs (AMD EPYC)."]}}